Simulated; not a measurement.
{"formula": "Ba2MgPd2Al", "space_group": "Ibam", "property": "orbital make-up of the electronic states", "method": {"name": "r²SCAN+rVV10, with Löwdin's projections of the states", "program": "our DFT code", "known_error": "In our tests on 61 crystals, our DFT code and VASP agreed within 0.05 eV on a centre and 1 point on a share nine times in ten, but another choice of orbitals often changes a share by 10 to 60% of itself, and typically moves a centre by 0.1 eV, or by 0.3 for an early metal's d and 0.7 for a metal's p."}, "notes": ["Our DFT code projects the states on free atoms' orbitals, made orthogonal by Löwdin's method, and our own script averages over energy, so counts and shares are approximate.", "A shell's centre is the mean energy of the middle 80% of its filled states, over all its element's atoms, and its marks are the means around their 10% and 90% points. Its count includes its share of the bonds, so a formally empty shell has one too.", "Energies are from the Fermi level, and states are counted down to −12 eV, or −17 for Ba 5p and Al 3p. A shell may have gaps between its marks, so its centre is a mean and needn't be a level. Weight in a distant band can pull a mark far out, and the centre too.", "Densities of states are of both spins, and are converged to about 5%, except beside narrow peaks and in dips. Those at the Fermi level are averaged over about 0.1 eV, so beside a steep edge they take in its tail.", "The rest of the states lies in shells that aren't named, such as most elements' outer s, or in no orbital, as between the atoms. Most metals' empty p shells aren't projected on, so their neighbours' counts and shares take in part of that weight.", "The empty d shell of Ba is projected on for the shares, and not for the counts.", "The d shell of Ba is wide enough to take in part of the neighbours' states, so its weight at the Fermi level can be too high.", "These states are calculated without spin–orbit coupling, which would split Ba 5p."], "structure": {"cell": {"a": 6.104, "b": 17.418, "c": 6.22}, "sites": [["Ba", "8j", 0.2509, 0.1638, 0], ["Mg", "4a", 0, 0, 0.25], ["Pd", "8j", 0.2279, 0.4157, 0], ["Al", "4b", 0.5, 0, 0.25]], "relaxed_in": "r²SCAN+rVV10", "starting_structure": "a calculated one from the Alexandria database"}, "values": {"filled_shells": {"Ba 5p": {"electrons_per_atom": 6.0, "centre_eV": -14.12, "lower_mark_eV": -14.4, "upper_mark_eV": -13.9}, "Pd 4d": {"electrons_per_atom": 9.6, "centre_eV": -3.3, "lower_mark_eV": -4.1, "upper_mark_eV": -2.7}, "Al 3p": {"electrons_per_atom": 2.4, "centre_eV": -2.98, "lower_mark_eV": -6.0, "upper_mark_eV": -0.3}}, "states_at_the_fermi_level_per_eV_per_atom": 0.67, "mean_states_per_eV_per_atom_in_ranges_from_the_fermi_level": {"−1.5 to 0 eV": 0.49, "−0.3 to 0 eV": 0.59, "0 to 0.3 eV": 0.69, "0 to 1.5 eV": 0.82}, "shares_at_the_fermi_level_percent": {"Ba 5d": 46, "Al 3p": 20, "Pd 4d": 9, "the rest": 25}, "states_at_the_fermi_level_per_eV_per_atom_of_its_element": {"Ba 5d": 0.93, "Pd 4d": 0.19, "Al 3p": 0.79}}, "ground_state": {"method": "r²SCAN+rVV10", "program": "our DFT code", "energy_above_hull_meV_per_atom": 36, "magnetic_order": "none"}, "notes_on_the_results": {"notes": ["Within 1.5 eV of the Fermi level the density of states, per eV and atom and averaged over about 0.1 eV, is highest (1.18) at +1.20 eV. Within 1.5 eV of the Fermi level it is lowest (0.26) at −0.80 eV."]}, "run_times": {"this_property": ["Our DFT code, r²SCAN+rVV10 single point with density of states, 2 runs (12 atoms, 6×6×6 k-mesh, 12×12×12 k-mesh for the density of states): 58 to 60 s each on 16 vCPUs (AMD EPYC).", "Of these, the runs added for the analysis of the shells (methods run: r²SCAN+rVV10) used 15 vCPU-minutes.", "Of these, the runs added for the analysis of the Fermi level (methods run: r²SCAN+rVV10) used 16 vCPU-minutes.", "A calculation may also rest on runs that weren't added for it."]}}